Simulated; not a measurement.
{"formula": "FePd14Al", "space_group": "P4/mmm", "property": "plasma frequency and Fermi velocity", "method": {"name": "r²SCAN", "program": "The DFT code and BoltzTraP2 26.3.1", "known_error": "In our tests on 28 metals, its plasma frequencies missed the measured ones by 13% in the median and were mostly too high, most of all in the magnets Fe and FeSn, at 1.7 and 2.6 times the measured."}, "notes": ["BoltzTraP2 interpolated the bands from 10500 irreducible k-points. The sums over the Fermi surface are at 300 K, without spin–orbit coupling. The plasma frequency is Drude's, unscreened. All electrons are taken to have one mean free path λ, which isn't calculated. Correlations that make electrons heavier are left out.", "These are the figures of the magnetic order that is given, and can change much with that order.", "The remaining notes are on the crystal's structure and ground state.", "r²SCAN puts the magnetic metals Cr, Fe and Co too low in energy beside many of their compounds, so one that has been made can seem unstable, most of all where that element is among its competing phases.", "r²SCAN can give a metal moments that are too large, or that the real one lacks, and can choose the wrong order."], "values": {"plasma_frequency_eV": 4.67, "rms_fermi_velocity_1e5_m_per_s": 3.52, "resistivity_times_mean_free_path_1e-16_ohm_m2": 9.93, "lowest_plasma_frequency_eV": 4.29, "highest_plasma_frequency_eV": 4.85, "resistivity_times_mean_free_path_along_best_axis_1e-16_ohm_m2": 9.51, "resistivity_times_mean_free_path_along_worst_axis_1e-16_ohm_m2": 10.9, "spin_polarisation_of_current_percent": 19}, "structure": {"cell": {"a": 5.523, "c": 7.705}, "sites": [["Fe", "1a", 0, 0, 0], ["Pd", "1b", 0, 0, 0.5], ["Pd", "1d", 0.5, 0.5, 0.5], ["Pd", "2e", 0, 0.5, 0.5], ["Pd", "2f", 0, 0.5, 0], ["Pd", "8r", 0.2501, 0.2501, 0.2416], ["Al", "1c", 0.5, 0.5, 0]], "relaxed_in": "r²SCAN", "starting_structure": "a calculated one from the Alexandria database"}, "ground_state": {"method": "r²SCAN", "program": "dft", "energy_above_hull_meV_per_atom": 22, "magnetic_order": "ferromagnetic"}, "notes_on_the_results": {"notes": ["The plasma frequency is 4.85 eV in the ab plane and 4.29 along c, with a root mean square of 4.67.", "The resistivity times λ is 9.51 × 10⁻¹⁶ Ω m² in the ab plane and 10.9 along c, with a harmonic mean of 9.93.", "The mean plasma frequency is 3.60 eV for the majority spin and 2.97 eV for the minority spin, which add in squares. In these sums the two spins have 0.32 and 0.67 states per eV and atom, with root-mean-square velocities of 4.78 and 2.72 × 10⁵ m/s. With one relaxation time, the current's spin polarisation is 19%, in favour of the majority spin."]}, "run_times": {"this_property": ["r²SCAN single point with band energies, 79 runs (16 atoms, 1,152 k-points, spin-polarised): from 42 s to 3.9 min (both of those: bands at 160 k-points) on 16 vCPUs, summing to 3.0 h.", "BoltzTraP2, band interpolation and Boltzmann transport, 5 runs (16 atoms, 31 bands): from 14 s (40 irreducible k-points) to 33 s (1,443 irreducible k-points) on 4 vCPUs (AMD EPYC), summing to 1.9 min.", "BoltzTraP2, band interpolation and Boltzmann transport, 2 runs (16 atoms, 31 bands): 83 s (3,825 irreducible k-points) and 9.5 min (10,500 irreducible k-points) on 32 vCPUs (Intel Xeon).", "Together these used 53 vCPU-hours."]}}